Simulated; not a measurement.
{"formula": "TiNbMn2", "space_group": "P4/mmm", "property": "optical response and colour of a metal", "method": {"name": "r²SCAN", "program": "dft", "known_error": "In our tests on 21 metals, its reflectance near 633 nm missed the measured one by 4 percentage points in the median, but by 19 to 28 in copper, TiN and AuAl₂, and in an earlier test by 38 in VN."}, "notes": ["The spectrum is that of independent particles, without local fields or spin–orbit coupling. The free electrons' damping isn't calculated, but taken as 0.1 eV. The transitions between bands are smeared by 0.1 eV, and their lifetimes, which would smooth peaks and dips, are left out.", "A reflectance is a flat surface's at normal incidence, and the colour is that of its mirror reflection in daylight. They and ε are means over polarisations. The film is free-standing and has that mean ε, and the sunlight is AM1.5G. The sphere is far smaller than the wavelength, and a value for a range is a mean over photon energy.", "These are the figures of the magnetic order that is given, and can change much with that order. The plasma energy and colour can be far off if the moments are false.", "The lowest plasmon is taken as the first energy at which ε₁ rises through zero with an ε₂ under 2, or under 5 if that zero is sharp. The strongest peak of energy loss can lie far higher. Over 8 eV ε₁ often grazes zero, so the plasmon can be many eV wide, and another zero could have counted. Its energy hasn't been tested against measurement.", "The remaining notes are on the crystal's structure and ground state.", "r²SCAN can give a metal moments that are too large, or that the real one lacks, and can choose the wrong order."], "structure": {"cell": {"a": 4.264, "c": 3.021}, "sites": [["Ti", "1a", 0, 0, 0], ["Nb", "1c", 0.5, 0.5, 0], ["Mn", "2e", 0, 0.5, 0.5]], "relaxed_in": "r²SCAN", "starting_structure": "a calculated one from the Open Quantum Materials Database"}, "values": {"unscreened_plasma_energy_of_free_electrons_eV": 5.61, "polarisation_of_plasmon_and_onset": "none, as they are those of the mean ε", "lowest_plasmon_eV": 10.58, "interband_onset_eV": null, "reflectance_percent": {"450 nm": 59, "550 nm": 58, "633 nm": 55, "650 nm": 55}, "permittivity_at_633_nm": {"ε1": 17, "ε2": 30}, "interband_ε2": {"0.5 eV": 33, "0.75 eV": 26, "1 eV": 14, "1.25 eV": 18, "1.5 eV": 21, "2 eV": 30, "3 eV": 31, "5 eV": 14}, "colour_CIELAB": {"L*": 81, "a*": -1, "b*": -2, "C*": 2}, "sunlight_absorbed_by_an_opaque_piece_percent": 42, "daylight_through_a_10_nm_film_percent": 12, "width_of_hyperbolic_range_eV": 0.0, "absorption_of_a_small_sphere_in_water_um2_per_um3": {"400 to 700 nm": 7.2, "700 to 1350 nm": 5.0}, "mean_interband_ε2_from_800_to_2500_nm": 21}, "ground_state": {"method": "r²SCAN", "program": "dft", "energy_above_hull_meV_per_atom": 44, "magnetic_order": "ferrimagnetic"}, "notes_on_the_results": {"notes": ["The free electrons' plasma energy is 5.61 eV (5.6 across c and 5.7 along c). The mean ε₁ first rises through zero at 1.08 eV, but with an ε₂ of 17 that is too damped to count as a plasmon. The lowest zero that is sharp, or has little loss, is the plasmon at 10.58 eV.", "Up to 8 eV, the mean ε₂ of the transitions between bands has a local peak of 33 at 2.4 eV. It is already over 1 at 0.3 eV, the lowest energy that is looked at, so no onset is given. A clear window, in which it stays under 1 just above the plasmon, is looked for only where the plasmon lies under 5 eV.", "Between 0.5 and 5 eV, a small sphere of it in water absorbs with its most prominent peak at 1.04 eV, where its cross-section for each volume is 6.7 μm² per μm³ and ε is −2.4 + 16i for the polarisation that absorbs most. By 5 eV that cross-section has risen further, to 27. The sphere's plasmon needs ε₁ near −3.5 and a small ε₂.", "The remaining notes are on the crystal's structure and ground state.", "Another structure of this formula, one built by analogy with a form of TiTaMn₂, in space group Fm-3m, lies 9 meV per atom below the crystal."]}, "run_times": {"this_property": ["r²SCAN single point with independent-particle optics (4 atoms, 3,630 k-points, 1,815-point k-mesh for the optics, 67 bands, k·p interpolation between the k-points, spin-polarised): 93 s on 4 vCPUs (AMD EPYC)."]}}